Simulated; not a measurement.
{"formula": "BaIrBi2", "space_group": "Cmcm", "property": "Bader charges", "method": {"name": "r²SCAN+rVV10, with Bader's analysis of the density", "program": "our DFT code", "known_error": "In our tests on over 100 crystals, our DFT code's and VASP's mean charges of an element differed by 0.01 e in the median, and by about 0.3 e at most, in perchlorates, where our DFT code's match a calculation with all the electrons."}, "notes": ["Sites are numbered by element in the order of the structure's list, and are given only where an element's atoms differ by 0.05 e or more.", "A Bader charge is not an oxidation state: in a salt it's usually smaller, and in an alloy it also counts how the atoms share the space.", "Our own script averages the atoms' charges, and gives any maximum of the density on a bond between two like atoms of a non-metal or metalloid to those atoms.", "Electrons between the atoms, as in an electride, count as an atom's unless the density has a maximum there.", "The values leave out spin–orbit coupling."], "values": {"mean_charges_e": {"Ba": 1.28, "Ir": -1.05, "Bi": -0.11}, "charges_of_unlike_sites_e": {"Bi1": -0.48, "Bi2": 0.25}, "mean_basin_volumes_Å3": {"Ba": 28.4, "Ir": 26.5, "Bi": 32.0}}, "structure": {"cell": {"a": 4.971, "b": 19.22, "c": 4.973}, "sites": [["Ba", "4c", 0, 0.1098, 0.25], ["Ir", "4c", 0, 0.3122, 0.25], ["Bi", "4c", 0, 0.4503, 0.25], ["Bi", "4c", 0, 0.7502, 0.25]], "relaxed_in": "r²SCAN+rVV10", "starting_structure": "a calculated one from the Alexandria database"}, "ground_state": {"method": "r²SCAN+rVV10", "program": "our DFT code", "energy_above_hull_meV_per_atom": 93, "magnetic_order": "none"}, "run_times": {"this_property": ["Our DFT code, r²SCAN+rVV10 single point with Bader charges (8 atoms, 384 k-points): 15 s on 16 vCPUs (Intel Xeon)."]}}